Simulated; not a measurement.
{"formula": "GeS", "space_group": "P6_3mc", "property": "lattice thermal conductivity", "of": {"temperature_K": 600}, "method": {"name": "the phonons' Boltzmann equation with three-phonon, four-phonon and isotope scattering, and wave-like tunnelling between branches, on forces from r²SCAN+rVV10", "program": "The DFT code, phono3py 4.13 and FourPhonon 1.3, with our own scripts for the force constants", "known_error": "In our test of r²SCAN+rVV10 near 300 K on 14 crystals of layers or chains, and none of molecules, it was typically a factor of 1.4 from the measured value, and mostly too high."}, "notes": ["The conductivity is a mean over directions, for the perfect lattice as it is at 0 K, whether or not that survives to this temperature.", "The force constants were fitted to the forces in 108 randomly displaced supercells, with Born charges found by perturbation theory with r²SCAN.", "Across weak bonds the value is the least sure: in three layered crystals, other random supercells moved it by 11 to 24%, and the ratio of the best direction to the worst by up to 37%.", "The strongest bonds set the cubic forces' share, which says little of a loosely held atom.", "The carriers' medians are weighted by the heat that each mode carries, and that of the free path needn't be the product of the other two. These medians follow whichever modes still carry the heat, so more scattering can raise them.", "The carriers' speed along a direction is only its part that way, and the figures that name no direction are of the mean.", "Branches are counted from the lowest at each wavevector.", "The phonons' mesh has 3,969 wavevectors, and a listed mode's share of the heat is that of all its equivalent wavevectors together. The modes nearest Γ also stand for the longer waves that the mesh misses, so their shares, and those of the lowest frequencies, depend on the mesh. The four-phonon rates are sampled at random, so the lifetime and share of a mode that is scattered mostly that way can be far off.", "Tunnelling between branches is in the conductivity, and is left out of the shares of the heat and of the medians.", "Wavevectors q are in the reciprocal axes of the conventional cell."], "caution": "Some of these results are doubtful; see the notes after them.", "structure": {"cell": {"a": 3.485, "c": 8.922}, "sites": [["Ge", "2a", 0, 0, 0], ["S", "2b", "1/3", "2/3", 0.1505]], "relaxed_in": "r²SCAN+rVV10", "starting_structure": "a calculated one from the Alexandria database"}, "values": {"conductivity_W_per_m_K": 2.2, "conductivity_by_axis_W_per_m_K": {"a": 3.0, "b": 3.0, "c": 0.69}, "isotopically_pure_conductivity_W_per_m_K": 2.3, "conductivity_in_100_nm_grains_W_per_m_K": 1.9, "conductivity_by_axis_within_one_100_nm_grain_W_per_m_K": {"a": 2.5, "b": 2.5, "c": 0.65}, "frequency_below_which_heat_is_carried_in_100_nm_grains_cm-1": {"50%": 72, "90%": 116}, "percent_of_heat_by_the_lowest_three_branches_in_100_nm_grains": 56, "lattice_thermal_diffusivity_mm2_per_s": 1.3, "isochoric_heat_capacity_MJ_per_m3_K": 1.73, "heat_carriers": {"median_free_path_nm": 5.6, "median_speed_km_per_s": 2.3, "median_lifetime_ps": 2.1, "percent_of_heat_capacity_that_carries_half_the_heat": 5.6}, "heat_carriers_along_the_best_direction": {"median_speed_km_per_s": 2.0, "median_lifetime_ps": 2.2, "percent_of_heat_capacity_that_carries_half_the_heat": 2.9}, "heat_carriers_along_the_worst_direction": {"median_speed_km_per_s": 1.4, "median_lifetime_ps": 1.4, "percent_of_heat_capacity_that_carries_half_the_heat": 2.4}, "frequency_below_which_heat_is_carried_cm-1": {"50%": 63, "90%": 113}, "percent_of_heat_by_frequency_cm-1": {"0 to 20": 8, "20 to 40": 22, "40 to 60": 17, "60 to 80": 15, "80 to 100": 18, "100 to 120": 13, "120 to 140": 3, "over 140": 4}, "percent_of_heat_by_branch": {"1": 10, "2": 20, "3": 32, "4": 11, "5": 13, "6": 10, "7 to 12": 4}, "modes_that_carry_the_most_heat": [{"branch": 3, "at": "q = (1/21, 0, 0)", "equivalent_wavevectors": 6, "frequency_cm-1": 25, "speed_km_per_s": 4.7, "lifetime_ps": 46, "percent_of_heat": 6.2}, {"branch": 3, "at": "q = (1/21, 0, 1/9)", "equivalent_wavevectors": 12, "frequency_cm-1": 28, "speed_km_per_s": 4.5, "lifetime_ps": 20, "percent_of_heat": 4.0}, {"branch": 2, "at": "q = (1/21, 0, 0)", "equivalent_wavevectors": 6, "frequency_cm-1": 15, "speed_km_per_s": 2.8, "lifetime_ps": 78, "percent_of_heat": 3.9}, {"branch": 2, "at": "q = (1/21, 0, 1/9)", "equivalent_wavevectors": 12, "frequency_cm-1": 16, "speed_km_per_s": 2.7, "lifetime_ps": 30, "percent_of_heat": 2.2}, {"branch": 3, "at": "q = (1/21, 0, 2/9)", "equivalent_wavevectors": 12, "frequency_cm-1": 32, "speed_km_per_s": 4.1, "lifetime_ps": 10, "percent_of_heat": 1.4}, {"branch": 2, "at": "q = (1/21, 1/21, 1/9)", "equivalent_wavevectors": 12, "frequency_cm-1": 28, "speed_km_per_s": 2.8, "lifetime_ps": 15, "percent_of_heat": 1.0}, {"branch": 2, "at": "q = (1/21, 1/21, 0)", "equivalent_wavevectors": 6, "frequency_cm-1": 27, "speed_km_per_s": 2.9, "lifetime_ps": 21, "percent_of_heat": 0.8}, {"branch": 2, "at": "q = (2/21, 0, 1/9)", "equivalent_wavevectors": 12, "frequency_cm-1": 30, "speed_km_per_s": 2.5, "lifetime_ps": 14, "percent_of_heat": 0.7}], "heat_capacity_weighted_anharmonic_linewidth_percent_of_frequency": 6.3, "cubic_forces_at_classical_thermal_displacements_percent_of_harmonic": 22, "four_phonon_percent_of_heat_carrying_phonons_scattering": 16, "tunnelling_percent_of_conductivity": 6}, "ground_state": {"method": "r²SCAN+rVV10", "program": "dft", "energy_above_hull_meV_per_atom": 85, "magnetic_order": "none"}, "notes_on_the_results": {"notes": ["The conductivity would be 20% higher without four-phonon scattering, and 7% lower in the relaxation-time approximation.", "Our own correction for the longest sound waves, which phono3py's mesh samples poorly, gives 7% of the conductivity.", "The grains' walls are taken to scatter every phonon. The conductivity in grains includes 0.13 W/(m K) of tunnelling, which was calculated again with the walls' scattering added to the modes' widths. The values by axis within one grain include tunnelling.", "Tunnelling isn't calculated again for the mean values without four-phonon scattering and with one isotope of each element, but is held at 0.13 W/(m K).", "By the fitted force constants, the lowest optical mode at Γ is 38 cm⁻¹, moving the atoms mostly perpendicular to c, with 71% of its kinetic energy on Ge and 29% on S; and the lowest mode of the waves that double the cell, at A, is 27 cm⁻¹, moving the atoms mostly perpendicular to c, with 70% of its kinetic energy on Ge and 30% on S. Under 40 cm⁻¹ the fit can be off by tens of cm⁻¹, and can hide a weak instability. A mode can be low because its atoms are heavy, so these shares needn't show which atom is held most loosely.", "At 600 K its phonons are strongly damped. Heat then also shifts their frequencies, which is left out, and can change the value by a third or more.", "A separate calculation of its harmonic spectrum, by frozen waves, found no imaginary mode at its own wavevectors.", "The remaining notes are on the crystal's structure and ground state.", "Another structure of this formula, a measured one (COD 2107064) in space group Pnma, lies 65 meV per atom below the crystal.", "At its size, the gap in r²SCAN+rVV10 is typically 20 to 40% too narrow, by our tests, and can be under half the real one."]}, "run_times": {"this_property": ["Drawing of randomly displaced supercells: 1 s on 4 vCPUs (Intel Xeon).", "r²SCAN+rVV10 single point, 38 runs: from 5 s (32 atoms, 12 k-points) to 15 s (32 atoms, 28 k-points) on 16 vCPUs, summing to 5.4 min.", "r²SCAN+rVV10 single point, 74 runs: from 9 s (20 atoms, 12 k-points) to 20 s (28 atoms, 10 k-points) on 4 vCPUs, summing to 16 min.", "r²SCAN DFPT permittivity and Born charges with their ground state (4 atoms, 192 k-points, further k-points of its own for the field's response): 18 s on 4 vCPUs (Intel Xeon).", "phono3py and FourPhonon, phonon Boltzmann transport with three-phonon scattering and randomly sampled four-phonon processes, after a fit of force constants to given forces (4 atoms, 3,969 three-phonon q-points): 4.1 min on 16 vCPUs (Intel Xeon).", "Together these used 3.6 vCPU-hours."]}}